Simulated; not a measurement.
{"formula": "Ca4Ta6O19", "space_group": "I23", "property": "second-order optical susceptibility", "method": {"name": "r²SCAN perturbation theory to third order, for the electrons at low frequency with the ions held", "program": "The DFT code, with our own scripts for the figures over directions", "known_error": "In our tests on 17 crystals with gaps over 1.5 eV in r²SCAN, a main entry was typically 15% from the one measured with infrared light and at worst 3 times it, in NaNO₂, and small entries were far rougher."}, "notes": ["The response has local fields but no excitons, and keeps r²SCAN's own gap, which is about 3.3 eV on its k-mesh, though a mesh can miss the band edges.", "d is half of χ⁽²⁾, in Voigt's notation with x, y and z along a, b and c. Symmetry, and Kleinman's at low frequency, gives the entries that aren't listed, and all change sign in the inverted crystal.", "A powder's d is Kurtz and Perry's root mean square over orientations, which ignores phase matching. The largest d is a size, without its sign.", "Miller's ratio is the powder's d over the cube of the mean linear susceptibility.", "A direction in square brackets is a lattice vector's.", "The values leave out spin–orbit coupling.", "The remaining notes are on the crystal's structure and ground state.", "In a wide-gap oxide of Ti, V, Nb, Ta, Mo or W, the gap in r²SCAN is typically 0 to 15% below the measured edge of absorption, by our tests."], "values": {"powder_d_pm_per_V": 1.73, "largest_d_with_pump_and_harmonic_polarised_alike_pm_per_V": 2.36, "light_polarised_for_that_d": "along [111]", "d_pm_per_V": {"d14": -2.05}, "refractive_index": 2.023, "miller_ratio_pm_per_V": 0.058}, "structure": {"cell": {"a": 9.258}, "sites": [["Ca", "8c", 0.1408, 0.1408, 0.1408], ["Ta", "12e", 0.167, 0.5, 0], ["O", "2a", 0, 0, 0], ["O", "12d", 0.3621, 0, 0], ["O", "24f", 0.0239, 0.2866, 0.3278]], "relaxed_in": "r²SCAN", "starting_structure": "a calculated one from the Alexandria database"}, "ground_state": {"method": "r²SCAN", "program": "dft", "energy_above_hull_meV_per_atom": 117, "magnetic_order": "none"}, "run_times": {"this_property": ["r²SCAN DFPT Raman tensors and χ⁽²⁾ with their ground state (29 atoms, 2×2×2 k-mesh, 3×3×3 k-mesh for the density and further k-points of its own for the field's response): 3.3 min on 16 vCPUs (Intel Xeon)."]}}